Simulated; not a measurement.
{"formula": "HgInF6", "space_group": "P-1", "property": "effective masses", "method": {"name": "r²SCAN without spin–orbit coupling or phonons, as the bare bands' conductivity masses, averaged over each edge's carriers at 300 K", "program": "The DFT code and BoltzTraP2 26.3.1"}, "notes": ["A carrier's mass is the harmonic mean over directions.", "The distance to the next band is the least at one k-point, among the states within 0.1 eV of the edge.", "The moments are held in their order, which a real crystal may have lost at 300 K. Another order, even of nearly the same energy, can halve or double a heavy mass.", "Values are capped at 50 mₑ. A heavier mass is only rough, and the interpolation's noise can make it far too light.", "The remaining notes are on the crystal's structure and ground state.", "r²SCAN can choose the wrong magnetic order, or give one to a crystal that really has none."], "caution": "Some of these results are doubtful; see the notes after them.", "values": {"electron_mass_mₑ": 22, "electron_masses_by_direction_mₑ": {"at 13° from b": 12, "at 20° from the normal to the ab plane": 22, "at 25° from [1−11]": "over 50"}, "electron_density_of_states_mass_mₑ": 17, "effective_density_of_conduction_states_at_300_K_per_cm3": 1.7e+21, "distance_to_the_next_conduction_band_of_its_spin_eV": 3.0, "hole_mass_mₑ": 4.0, "hole_masses_by_direction_mₑ": {"at 24° from [1−1−1]": 1.9, "at 11° from [110]": 8.9, "at 2° from [1−11]": 9.9}, "hole_density_of_states_mass_mₑ": 4.9, "effective_density_of_valence_states_at_300_K_per_cm3": 2.8e+20, "distance_to_the_next_valence_band_of_its_spin_eV": 0.1}, "structure": {"cell": {"a": 5.09, "b": 5.224, "c": 5.769, "alpha": 89.07, "beta": 65.05, "gamma": 61.58}, "sites": [["Hg", "1a", 0, 0, 0], ["In", "1g", 0, 0.5, 0.5], ["F", "2i", 0.146, 0.1068, 0.254], ["F", "2i", 0.1747, 0.2379, 0.7464], ["F", "2i", 0.4631, 0.4295, 0.2683]], "relaxed_in": "r²SCAN", "starting_structure": "a calculated one from the Alexandria database"}, "ground_state": {"method": "r²SCAN", "program": "dft", "energy_above_hull_meV_per_atom": 77, "magnetic_order": "antiferromagnetic"}, "notes_on_the_results": {"notes": ["Electrons: 11.7 mₑ at 13° from b, 22.4 at 20° from the normal to the ab plane and 160 at 25° from [1−11], with a harmonic mean of 22.0. Their density-of-states mass, with all bands and valleys, is 16.9 mₑ. At the edge's own wavevector, the next band of its spin lies 5.24 eV higher. Among the states within 0.1 eV of the edge, that vertical distance falls to about 3.00 eV.", "The gap of these bands, 0.62 eV, is well under HSE06's, 1.73, so their edges may be other states than the real ones, or have other shapes.", "The magnetic cell is twice as large as the crystal's primitive cell. That folds the bands, so the next band can be the same one, brought from another wavevector.", "The remaining notes are on the crystal's structure and ground state.", "At its size, the gap in r²SCAN is typically 20 to 40% too narrow, by our tests, and can be under half the real one."], "on_the_method": {"known_error": "We have no test on magnets or on bands as narrow as its electrons' and holes', whose masses depend strongly on the functional, and whose real carriers often hop as small polarons."}}, "run_times": {"this_property": ["r²SCAN single point with band energies, 6 runs (16 atoms, 160 k-points, spin-polarised): from 16 s (bands at 304 k-points) to 58 s (bands at 320 k-points) on 16 vCPUs, summing to 3.2 min.", "BoltzTraP2, band interpolation and Boltzmann transport (16 atoms, 8 bands, 566 irreducible k-points): 11 s on 4 vCPUs (AMD EPYC).", "Together these used 53 vCPU-minutes."]}}